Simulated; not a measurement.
{"formula": "Ba2MnS3", "space_group": "Pnma", "property": "thermal expansion", "method": {"name": "the quasi-harmonic approximation to first order (Grüneisen's relation), by finite displacements in r²SCAN+rVV10", "program": "The DFT code for the forces and stresses, with our own scripts for the phonons and their sums", "known_error": "In our test of r²SCAN on 31 insulators without moments, mostly simple and all bonded in three dimensions, which left out unsettled results, the mean coefficient near 300 K was typically 9% from the measured one, and nine in ten were within 20%."}, "notes": ["Wavevectors q are in the reciprocal axes of the conventional cell.", "The remaining notes are on the crystal's structure and ground state.", "Without a U, the gap in r²SCAN+rVV10 of a compound with moments on an open d shell can be several times too narrow.", "r²SCAN+rVV10 can choose the wrong magnetic order, or give one to a crystal that really has none."], "structure": {"cell": {"a": 8.795, "b": 4.295, "c": 17.057}, "sites": [["Ba", "4c", 0.0814, 0.25, 0.2131], ["Ba", "4c", 0.2417, 0.25, 0.9557], ["Mn", "4c", 0.1267, 0.25, 0.6326], ["S", "4c", -0.0053, 0.25, 0.3989], ["S", "4c", 0.1808, 0.25, 0.7709], ["S", "4c", 0.372, 0.25, 0.5723]], "relaxed_in": "r²SCAN+rVV10", "starting_structure": "a measured one from the Crystallography Open Database"}, "values": {"mean_linear_expansion_at_300_K_1e-6_per_K": null}, "ground_state": {"method": "r²SCAN+rVV10", "program": "dft", "energy_above_hull_meV_per_atom": 0, "magnetic_order": "antiferromagnetic"}, "notes_on_the_results": {"notes": ["The expansion isn't settled, since its modes vary so much over the zone that these wavevectors don't stand for them, to judge by the learned potential PET-OMat, on a structure that the potential relaxed and DFT didn't. Also, its wavevectors have to be checked by a finer set, which would probably take longer than a run is given here. The numbers that follow may be far off, and aren't counted as results. The phonons are frozen waves at one special wavevector, in a supercell of 96 atoms, with the crystal pulled and pushed by up to 0.8%. The wavevectors were chosen from the lattice alone, since none of the learned potentials could guide the choice.", "At 300 K the mean linear coefficient is 13.4 × 10⁻⁶/K: 13.9 along a, 13.4 along b and 12.8 along c. The mean coefficient is 9.3 at 100 K, 12.5 at 200 K, 13.7 at 400 K, 13.9 at 500 K, 14.0 at 700 K and 14.1 at 1000 K, and averages 13.9 from 300 to 1000 K. By 1300 K its length along an axis has changed by over 1.7%, beyond which this first-order theory isn't trusted. At face value, and if the crystal stays solid, it gives 14.1 at 1300 K. The modes and the stiffness are kept as at 0 K, so above 300 K a real crystal's coefficient usually rises further than these do.", "At 300 K the coefficient is the mean Grüneisen parameter, 1.31, times the heat capacity, 1.45 J/(K cm³), over three times the bulk modulus, 47.3 GPa by Reuss's bound, all at the volume that zero-point motion gives at 0 K. The first two multiply to the thermal pressure coefficient, by which the pressure rises at fixed volume: 1.90 MPa/K. The full quasi-harmonic approximation, which lets the crystal soften as it swells, gives 14.2 × 10⁻⁶/K, and in insulators tends to overshoot. Here the full approximation takes each frequency as a straight line in the strain. In our test on seven cubic crystals, a fifth to a third of its rise over the first-order value came from that simplification.", "The lowest third of the modes, at 78 cm⁻¹ on average and with 83% of their kinetic energy on Ba, have a Grüneisen parameter of 1.34, and add 4.8 × 10⁻⁶/K to the mean coefficient. For the middle third (155 cm⁻¹, 59% on S) those are 1.37 and 4.7, and for the highest (250 cm⁻¹, 81% on S) 1.22 and 3.9. Each parameter may be off by 0.4 or more. No mode at these wavevectors has a negative Grüneisen parameter.", "If the cell were held, the thermal pressure would grow by 1.85 along a, 2.01 along b and 1.85 along c, in MPa/K. The compliances that turn that into strain, at the volume of 0 K, are S₁₁ = 19.4, S₂₂ = 15.3, S₃₃ = 14.7, S₁₂ = −6.58, S₁₃ = −4.74 and S₂₃ = −2.78 per TPa.", "Zero-point motion changes the static crystal's volume by +0.48%, and warming to 300 K by a further +0.87%, which makes 27.21 Å³ per atom. That takes the bulk modulus from the static crystal's 48.2 GPa to 45.6. The heat capacity at 300 K is 23.5 J/(K·mol of atoms) at constant volume, and 23.9 at constant pressure.", "The calculated modes' frequencies follow, in cm⁻¹ at the volume of 0 K, with each one's Grüneisen parameter under an even pressure in brackets. At q = (0, 1/4, 0): 47 (1.12), 50 (1.85), 53 (0.54), 56 (1.08), 62 (1.63), 68 (1.33), 71 (0.35), 73 (1.74), 75 (1.26), 76 (1.16), 76 (2.28), 78 (1.87), 80 (1.30), 81 (1.15), 87 (1.50), 88 (1.37), 90 (1.33), 90 (1.20), 92 (1.11), 93 (1.21), 94 (1.64), 95 (1.51), 101 (1.19), 102 (1.39), 120 (1.37), 122 (1.17), 122 (1.77), 122 (1.74), 124 (1.77), 124 (1.55), 125 (1.72), 128 (1.78), 132 (1.00), 137 (0.90), 138 (1.02), 140 (0.93), 160 (1.14), 160 (1.21), 170 (1.27), 171 (1.11), 185 (1.53), 188 (1.50), 189 (1.39), 191 (1.46), 192 (1.36), 193 (1.38), 196 (1.23), 197 (1.53), 197 (1.52), 199 (1.35), 202 (1.52), 205 (1.21), 213 (1.17), 213 (1.23), 218 (1.31), 220 (1.22), 2 × 230 (1.07), 230 (1.14), 232 (1.05), 263 (1.80), 265 (1.68), 269 (1.37), 277 (1.05), 280 (1.27), 282 (0.98), 290 (0.98), 293 (1.01), 296 (0.91), 297 (1.05), 299 (1.21), 309 (0.98).", "In DFT the crystal has no imaginary mode at the wavevectors that were calculated for these numbers, at the volume that it has at rest. It is stable throughout the zone in the learned potential PET-OMat, on a structure that the potential relaxed and DFT didn't. Left out are defects, melting and other changes of phase, and any anharmonicity beyond the modes' shift with strain. The spins are held in their order of 0 K at every temperature, so the change of volume as that order is lost, as in Invar, is left out too, as is their heat capacity. Heat's excitation of an ion's low-lying d or f levels isn't calculated, so where such levels are unequally filled the axes can be far off.", "A separate calculation of its harmonic spectrum, by frozen waves, found no imaginary mode at its own wavevectors."]}, "run_times": {"this_property": ["The learned potential PET-OMat, relaxation, and quasi-harmonic phonons in supercells (24-atom unit cell): 5.5 min on 4 vCPUs (AMD EPYC).", "r²SCAN+rVV10 single point, 168 runs (spin-polarised): from 21 s (48 atoms, 18 k-points) to 11 min (96 atoms, 12 k-points, 540 eV cutoff) on 16 vCPUs, summing to 12 h.", "Together these used 185 vCPU-hours."]}}